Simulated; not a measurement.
{"formula": "Mg3ZnO4", "space_group": "P-43m", "property": "spin–orbit splittings at the band edges", "method": {"name": "r²SCAN with spin–orbit coupling", "program": "dft", "known_error": "In our tests on 11 semiconductors with no atom heavier than tellurium, r²SCAN's split-off energies were typically 5% under the measured ones (in Carrier and Wei, arXiv:cond-mat/0403409), while its gaps are usually too narrow, and its spin splittings have had only one test against measurement (Sakano et al., arXiv:1205.3005)."}, "notes": ["The bands, and so the gap, were made self-consistent with spin–orbit coupling, with no atom moved.", "The remaining notes are on the crystal's structure and ground state.", "The gap in r²SCAN is typically 20 to 30% too narrow, by our tests."], "caution": "The crystal's structure or ground state is in some doubt; see the notes after the results.", "values": {"r²SCAN_gap_without_the_coupling_eV": 3.37, "r²SCAN_gap_with_the_coupling_eV": 3.37, "valence_top_at": "Γ", "conduction_bottom_at": "Γ", "valence_split_off_energy_eV": 0.001, "valence_spin_splitting_meV": 0, "conduction_spin_splitting_meV": 0, "conduction_spin_splitting_coefficient_α_eV_Å": "under 0.05"}, "structure": {"cell": {"a": 4.557}, "sites": [["Mg", "3c", 0, 0.5, 0.5], ["Zn", "1a", 0, 0, 0], ["O", "4e", 0.2518, 0.2518, 0.2518]], "relaxed_in": "r²SCAN", "starting_structure": "a calculated one from the Alexandria database"}, "ground_state": {"method": "r²SCAN", "program": "dft", "energy_above_hull_meV_per_atom": 107, "magnetic_order": "none"}, "notes_on_the_results": {"notes": ["Without the coupling, the valence edge at Γ is a threefold level. The coupling splits it by under 3.0 meV.", "Without the coupling, the conduction edge isn't a threefold level that lies clear of the other bands, so it gets no split-off energy.", "Spins at the valence edge: the band's two branches lie within 1 meV of each other. At Γ the level is fourfold, or nearly, so no one linear coefficient describes it.", "Spins at the conduction edge: the band's two branches lie within 1 meV of each other. Near Γ they have no splitting that is linear in k, or one with a coefficient under 0.05 eV Å.", "The remaining notes are on the crystal's structure and ground state.", "Another structure of this formula, one from the Materials Project in space group Pm-3m, lies 85 meV per atom below the crystal."]}, "run_times": {"this_property": ["r²SCAN+SOC single point with band energies (8 atoms, 5×5×5 k-mesh, with a search for the band edges over many further k-points): 8 s on 16 vCPUs (AMD EPYC)."]}}